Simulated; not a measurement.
{"formula": "Co2TiSn", "space_group": "Fm-3m", "property": "relaxed structure and ground state", "method": {"name": "r²SCAN", "program": "VASP 6.6.1", "in_general": "The crystal is relaxed with density functional theory in VASP, a plane-wave PAW code, using r²SCAN, a meta-GGA functional, with spin. DFT starts from a learned potential's guess (PET-MAD or PET-OMat) where that lies near the starting structure, and from the starting structure too where the guess goes far. A few collinear magnetic orders are tried wherever a moment survives, and the relaxation keeps the starting symmetry unless such an order lowers it. All this is at 0 K, for perfectly ordered crystals, without zero-point energy, spin–orbit coupling, a Hubbard U or long-range dispersion forces. VASP gives the energies, forces and stresses, and our own optimiser moves the atoms and the cell, with the stress corrected for the finite cutoff.", "caveats": ["Grey tin, the reference for Sn, really lies about 0.02 eV per atom below white tin, the metal (Mehl et al., arXiv:2010.07168), and r²SCAN makes that 0.13. So a metal's formation energy can be about 0.1 eV too high for each Sn atom, as our fit to measured intermetallics also finds, with a wide scatter. That changes its energy above competing phases only as far as elemental Sn is one of those competing phases.", "r²SCAN puts the magnetic metals Cr, Fe and Co too low in energy beside many of their compounds, so one that has been made can seem unstable, most of all where that element is among its competing phases. In our tests, the formation energies of CoSb, Co₂P, Zr₂Co, HfCo₂, FeGe, FeSi and Cr₃Si lay about 0.1 to 0.2 eV per atom above measured ones, but those of Pt's alloys with Cr or Fe (CrPt₃, FePt, FePt₃ and Fe₃Pt) lay about as far below."]}, "notes": ["r²SCAN puts the magnetic metals Cr, Fe and Co too low in energy beside many of their compounds, so one that has been made can seem unstable, most of all where that element is among its competing phases. In our tests, the formation energies of CoSb, Co₂P, Zr₂Co, HfCo₂, FeGe, FeSi and Cr₃Si lay about 0.1 to 0.2 eV per atom above measured ones, but those of Pt's alloys with Cr or Fe (CrPt₃, FePt, FePt₃ and Fe₃Pt) lay about as far below. Grey tin, the reference for Sn, really lies about 0.02 eV per atom below white tin, the metal (Mehl et al., arXiv:2010.07168), and r²SCAN makes that 0.13. So a metal's formation energy can be about 0.1 eV too high for each Sn atom, as our fit to measured intermetallics also finds, with a wide scatter. That changes its energy above competing phases only as far as elemental Sn is one of those competing phases."], "values": {"volume_Å3_per_atom": 13.89, "density_g_per_cm3": 8.5, "formation_energy_eV_per_atom": -0.372, "cohesive_energy_eV_per_atom": 4.69, "band_gap_eV": 0.0, "magnetic_order": "ferromagnetic", "net_spin_moment_μB_per_formula_unit": 2.0, "largest_atomic_spin_moment_μB": 1.26}, "structure": {"cell": {"a": 6.057}, "sites": [["Co", "8c", 0.25, 0.25, 0.25], ["Ti", "4a", 0, 0, 0], ["Sn", "4b", 0.5, 0.5, 0.5]], "relaxed_in": "r²SCAN", "starting_structure": "a measured one from the Crystallography Open Database", "before_relaxation": {"space_group": "Fm-3m", "cell": {"a": 6.076}, "sites": [["Co", "8c", 0.25, 0.25, 0.25], ["Ti", "4a", 0, 0, 0], ["Sn", "4b", 0.5, 0.5, 0.5]]}}, "measured": ["Measured at an unlisted temperature: a = 6.076 Å (Journal of Magnetism and Magnetic Materials 30, 374, 1983; COD 1525529). The relaxed volume is 0.9% smaller."], "notes_on_the_results": {"notes": ["Relaxed Co₂TiSn: space group Fm-3m, 4 atoms in the primitive cell, 13.89 Å³ per atom, 8.50 g/cm³", "Neighbours: Co has 4 Ti at 2.62 Å, 4 Sn at 2.62 Å and 6 Co at 3.03 Å. Ti has 8 Co at 2.62 Å and 6 Sn at 3.03 Å. Sn has 8 Co at 2.62 Å and 6 Ti at 3.03 Å.", "Formation energy: −0.372 eV per atom, from ferromagnetic fcc Co (space group Fm-3m, lower in r²SCAN than its usual form), ω-Ti (space group P6/mmm, lower in r²SCAN than its usual form) and grey Sn (space group Fd-3m).", "Cohesive energy: 4.69 eV per atom, from free atoms. The elements' own are Co 4.70, Ti 4.67, Sn 3.22. These all leave out spin–orbit coupling, which usually lowers a free atom's energy more than a bound one's, and so would probably lower the crystal's cohesive energy by up to about 0.13 eV per atom.", "Magnetism: ferromagnetic, with a net moment of 2.00 μB per formula unit (μ₀M = 0.420 T). The moments within atomic spheres, whose radii are about 0.4 of each atom's shortest bond and so grow with it, are Co 1.26, Ti −0.23 μB.", "This is the lowest state found from eight collinear starts. On the structure relaxed from parallel spins, rougher runs with fewer k-points give the states these energies in meV per Co, by the share of Co–Co pairs that are opposed: parallel, 0; 1/6 at 3.03 Å, +60; 1/3 at 3.03 Å, +121; half at 3.03 Å, +138; all at 3.03 Å (1.0 μB on Co), +359. With each relaxed and with the full k-points, the best other state of short period lies 121 meV per Co higher. An order that turns over less often, as with two layers up and two down, or unevenly, as with one spin in four, lies closer to parallel spins, at +60 meV per Co in the rougher runs, but isn't counted as the best other state. The list leaves out further states, from +163 up.", "Band gap (r²SCAN): none, so it is a metal. Its electrons could fill whole bands, but these overlap the next by at least 0.97 eV. The density of states at the Fermi level, averaged over about 0.1 eV, is 0.21 per eV per atom. Its spin polarisation is 100%, in favour of the majority spin. It is a half-metal: the minority spin has a gap of 1.12 eV, with the Fermi level 0.28 eV above the gap's lower edge."]}, "run_times": {"this_calculation": ["VASP, r²SCAN single point, 10 runs (light settings): from 51 s (4 atoms, 432 k-points) to 47 min (16 atoms, 128 k-points, spin-polarised) on 4 vCPUs, summing to 1.7 h.", "VASP, r²SCAN single point, 2 runs (8 atoms, spin-polarised): 9.5 min (392 k-points) and 49 min (500 k-points) on 16 vCPUs.", "The learned potential PET-OMat, finite-difference Hessian to precondition DFT's relaxation, 4 runs: from 8 s (4 atoms) to 11 s (8 atoms) on 4 vCPUs (AMD EPYC), summing to 40 s.", "VASP, r²SCAN relaxation (4 atoms, 7×7×7 k-mesh, spin-polarised, 2 steps): 3.6 min on 4 vCPUs (AMD EPYC).", "VASP, r²SCAN relaxation, 3 runs (spin-polarised): from 4.1 min (4 atoms, 2,000 k-points, 2 steps) to 16 min (8 atoms, 245 k-points, 4 steps) on 16 vCPUs (AMD EPYC), summing to 34 min.", "VASP, r²SCAN single point with band energies (4 atoms, 2,000 k-points, bands at 77 k-points, spin-polarised): 2.0 min on 16 vCPUs (AMD EPYC).", "Together these used 32 vCPU-hours."]}}